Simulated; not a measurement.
{"formula": "Co5Al3", "space_group": "Cmmm", "property": "electric field gradients and quadrupole couplings", "method": {"name": "r²SCAN", "program": "dft", "known_error": "In our tests on 74 crystals, none a known magnet or with a U, 83 quadrupole couplings lay typically 10% from the measured ones, but small ones can be far off, and in four salts with nearly degenerate d orbitals Fe's Mössbauer splittings were mostly 1.6 to 3 times too large."}, "notes": ["The gradients are for atoms at rest. Vzz is the tensor's principal value of largest size. A coupling is the size of eQVzz/h, for the isotope's tabulated quadrupole moment Q (Stone, IAEA, INDC(NDS)-0833, 2021). A site's number counts its element's sites in the structure's order.", "The gradients are those of the magnetic state, whose order, uneven filling of the orbitals or slight distortion can give a site a gradient or an asymmetry that the structure's symmetry forbids. Where it makes a site's atoms differ, the largest is given. An NQR line leaves out the hyperfine field of that order, which would split it.", "The remaining notes are on the crystal's structure and ground state.", "r²SCAN puts the magnetic metals Cr, Fe and Co too low in energy beside many of their compounds, so one that has been made can seem unstable, most of all where that element is among its competing phases.", "r²SCAN can give a metal moments that are too large, or that the real one lacks, and can choose the wrong order."], "caution": "Some of these results are doubtful; see the notes after them.", "values": {"sites": {"Co1": {"Vzz_1e21_V_per_m2": 0.22, "asymmetry": 0.11, "isotope": "59Co", "quadrupole_coupling_size_MHz": 2.25, "highest_NQR_line_MHz": 0.482}, "Co2": {"Vzz_1e21_V_per_m2": 2.39, "asymmetry": 0.12, "isotope": "59Co", "quadrupole_coupling_size_MHz": 24.2, "highest_NQR_line_MHz": 5.19}, "Co3": {"Vzz_1e21_V_per_m2": 1.36, "asymmetry": 0.43, "isotope": "59Co", "quadrupole_coupling_size_MHz": 13.8, "highest_NQR_line_MHz": 2.91}, "Al1": {"Vzz_1e21_V_per_m2": 0.26, "asymmetry": 0.52, "Vzz_axis": "along c", "isotope": "27Al", "quadrupole_coupling_size_MHz": 0.927, "highest_NQR_line_MHz": 0.265}, "Al2": {"Vzz_1e21_V_per_m2": 0.1, "asymmetry": 0.77, "Vzz_axis": "along a", "isotope": "27Al", "quadrupole_coupling_size_MHz": 0.359, "highest_NQR_line_MHz": 0.099}}}, "structure": {"cell": {"a": 5.672, "b": 8.022, "c": 4.015}, "sites": [["Co", "2a", 0, 0, 0], ["Co", "4e", 0.25, 0.25, 0], ["Co", "4h", 0.2416, 0, 0.5], ["Al", "2b", 0.5, 0, 0], ["Al", "4j", 0, 0.2516, 0.5]], "relaxed_in": "r²SCAN", "starting_structure": "a calculated one from the Alexandria database"}, "ground_state": {"method": "r²SCAN", "program": "dft", "energy_above_hull_meV_per_atom": 26, "magnetic_order": "ferromagnetic"}, "notes_on_the_results": {"notes": ["At Al2, a coarser mesh of k-points changes the gradient by 6%.", "By Löwdin's projections, Al1's p orbital along the axis of Vzz holds 0.82 electrons, and the two across it 0.89 each on average; Al2's p orbital along the axis of Vzz holds 0.80 electrons, and the two across it 0.88 each on average. These counts move charge from anions to cations, so they compare only between sites with like neighbours, and to about 0.03 electron. In our tests an imbalance of under 0.2 electron followed the gradient poorly.", "At Co1, Co2 and Co3, a coarser mesh of k-points may change the gradient by up to a quarter, or by 0.04 × 10²¹ V/m² where it is small."]}, "run_times": {"this_property": ["r²SCAN single point with electric field gradients, 2 runs (8 atoms, spin-polarised): 51 s (1,936 k-points) and 70 s (4,000 k-points) on 16 vCPUs (AMD EPYC).", "r²SCAN single point (8 atoms, 864 k-points, spin-polarised): 28 s on 16 vCPUs (AMD EPYC).", "Together these used 40 vCPU-minutes."]}}